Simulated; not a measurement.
{"formula": "Ba3MgTe2O9", "space_group": "P-3m1", "property": "Bader charges", "method": {"name": "r²SCAN, with Bader's analysis of the density", "program": "our DFT code", "known_error": "In our tests on over 100 crystals, our DFT code's and VASP's mean charges of an element differed by 0.01 e in the median, and by about 0.3 e at most, in perchlorates, where our DFT code's match a calculation with all the electrons."}, "notes": ["Sites are numbered by element in the order of the structure's list, and are given only where an element's atoms differ by 0.05 e or more.", "A Bader charge is not an oxidation state: in a salt it's usually smaller, and in an alloy it also counts how the atoms share the space.", "Our own script averages the atoms' charges, and gives any maximum of the density on a bond between two like atoms of a non-metal or metalloid to those atoms.", "Electrons between the atoms, as in an electride, count as an atom's unless the density has a maximum there.", "The values leave out spin–orbit coupling."], "caution": "The crystal's structure or ground state is in some doubt; see the notes after the results.", "values": {"mean_charges_e": {"Ba": 1.6, "Mg": 1.78, "Te": 2.77, "O": -1.35}, "charges_of_unlike_sites_e": {"O1": -1.27, "O2": -1.39}, "mean_basin_volumes_Å3": {"Ba": 22.1, "Mg": 4.9, "Te": 10.7, "O": 13.6}}, "structure": {"cell": {"a": 5.878, "c": 7.197}, "sites": [["Ba", "1a", 0, 0, 0], ["Ba", "2d", "1/3", "2/3", 0.3327], ["Mg", "1b", 0, 0, 0.5], ["Te", "2d", "1/3", "2/3", 0.8192], ["O", "3e", 0.5, 0, 0], ["O", "6i", 0.1729, 0.8271, 0.6682]], "relaxed_in": "r²SCAN", "starting_structure": "a calculated one from the Alexandria database"}, "ground_state": {"method": "r²SCAN", "program": "our DFT code", "energy_above_hull_meV_per_atom": 96, "magnetic_order": "none"}, "notes_on_the_results": {"notes": ["The remaining notes are on the crystal's structure and ground state.", "The ground state's bands, in r²SCAN, touch or overlap only slightly, and that functional can close a real gap."]}, "run_times": {"this_property": ["Our DFT code, r²SCAN single point with Bader charges (15 atoms, 525 k-points): 10 s on 16 vCPUs (AMD EPYC)."]}}